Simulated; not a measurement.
{"formula": "Cu2Nb8O21", "space_group": "C2/m", "property": "orbital make-up of the electronic states", "method": {"name": "r²SCAN, with Löwdin's projections of the states", "program": "our DFT code", "known_error": "In our tests on 61 crystals, our DFT code and VASP agreed within 0.05 eV on a centre and 1 point on a share nine times in ten, but another choice of orbitals often changes a share by 10 to 60% of itself, and typically moves a centre by 0.1 eV, or by 0.3 for an early metal's d and 0.7 for a metal's p."}, "notes": ["Our DFT code projects the states on free atoms' orbitals, made orthogonal by Löwdin's method, and our own script averages over energy, so counts and shares are approximate.", "A shell's centre is the mean energy of the middle 80% of its filled states, over all its element's atoms, and its marks are the means around their 10% and 90% points. Its count includes its share of the bonds, so a formally empty shell has one too.", "What a shell has below the lowest energy that is counted, as in the 2s bands of N, O and F, is left out, so its count can be short.", "Energies are from the valence-band top, and states are counted down to −12 eV. A shell may have gaps between its marks, so its centre is a mean and needn't be a level. Weight in a distant band can pull a mark far out, and the centre too.", "The shares of the highest filled and the lowest empty state are means over any states that are degenerate with them. Those within 0.3 eV can differ, since a flatter band nearby can outweigh that state.", "The rest of the states lies in shells that aren't named, such as most elements' outer s, or in no orbital, as between the atoms. Most metals' empty p shells aren't projected on, so their neighbours' counts and shares take in part of that weight.", "The remaining notes are on the crystal's structure and ground state.", "r²SCAN binds monovalent Cu in oxides too weakly against divalent Cu and the metal, by about 0.1 eV for each Cu atom in our test against measurement. So it makes Cu₂O unstable against CuO and Cu, though the real one is stable.", "r²SCAN puts Cu's and Ag's filled d levels too high, so such a compound's gap is typically 0.8 to 1.5 eV too narrow, and can close."], "structure": {"cell": {"a": 10.574, "b": 6.433, "c": 10.192, "beta": 100.25}, "sites": [["Cu", "4g", 0, 0.2497, 0], ["Nb", "4i", 0.0015, 0, 0.6857], ["Nb", "4i", 0.2445, 0, 0.9353], ["Nb", "4i", 0.3008, 0, 0.2725], ["Nb", "4i", 0.3797, 0, 0.666], ["O", "2c", 0, 0, 0.5], ["O", "4i", 0.0508, 0, 0.8899], ["O", "4i", 0.2028, 0, 0.7248], ["O", "4i", 0.3368, 0, 0.4898], ["O", "4i", 0.4119, 0, 0.8909], ["O", "8j", 0.0461, 0.3144, 0.688], ["O", "8j", 0.1579, 0.1838, 0.3129], ["O", "8j", 0.2297, 0.3197, 0.8927]], "relaxed_in": "r²SCAN", "starting_structure": "a measured one from the Crystallography Open Database"}, "values": {"filled_shells": {"Cu 3d": {"electrons_per_atom": 9.7, "centre_eV": -0.75, "lower_mark_eV": -2.7, "upper_mark_eV": -0.2}, "Nb 4d": {"electrons_per_atom": 2.5, "centre_eV": -5.93, "lower_mark_eV": -7.7, "upper_mark_eV": -3.3}, "O 2p": {"electrons_per_atom": 4.8, "centre_eV": -4.73, "lower_mark_eV": -7.2, "upper_mark_eV": -2.7}}, "shares_within_0.3_eV_of_the_valence_band_top_percent": {"Cu 3d": 75, "O 2p": 14, "Nb 4d": 9, "the rest": 3}, "shares_within_0.3_eV_of_the_conduction_band_bottom_percent": {"Nb 4d": 84, "O 2p": 11, "Cu 3d": 1, "the rest": 4}, "shares_of_the_highest_filled_state_percent": {"Cu 3d": 81, "O 2p": 13, "Nb 4d": 2, "the rest": 4}, "shares_of_the_lowest_empty_state_percent": {"Nb 4d": 88, "O 2p": 8, "Cu 3d": 1, "the rest": 3}}, "ground_state": {"method": "r²SCAN", "program": "our DFT code", "energy_above_hull_meV_per_atom": 12, "magnetic_order": "none"}, "run_times": {"this_property": ["Our DFT code, r²SCAN single point with density of states (31 atoms, 75 k-points, 600-point k-mesh for the density of states): 41 s on 16 vCPUs (AMD EPYC)."]}}